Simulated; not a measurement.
{"formula": "CaCuMg30O32", "space_group": "P4/mmm", "property": "electric field gradients and quadrupole couplings", "method": {"name": "r²SCAN+U (U = 3 eV on Cu)", "program": "dft", "known_error": "In our tests on 74 crystals, none a known magnet or with a U, 83 quadrupole couplings lay typically 10% from the measured ones, but small ones can be far off, and in four salts with nearly degenerate d orbitals Fe's Mössbauer splittings were mostly 1.6 to 3 times too large."}, "notes": ["The gradients are for atoms at rest. Vzz is the tensor's principal value of largest size. A coupling is the size of eQVzz/h, for the isotope's tabulated quadrupole moment Q (Stone, IAEA, INDC(NDS)-0833, 2021). A site's number counts its element's sites in the structure's order.", "The gradients are those of the magnetic state, whose order, uneven filling of the orbitals or slight distortion can give a site a gradient or an asymmetry that the structure's symmetry forbids. Where it makes a site's atoms differ, the largest is given. An NQR line leaves out the hyperfine field of that order, which would split it.", "The remaining notes are on the crystal's structure and ground state.", "In our tests on ten oxides and oxychlorides of divalent Cu, the gap in r²SCAN with a U missed measured ones by 0.4 eV on average, and was from 1.0 too narrow to 0.4 too wide.", "r²SCAN+U can choose the wrong magnetic order, or give one to a crystal that really has none."], "caution": "Some of these results are doubtful; see the notes after them.", "structure": {"cell": {"a": 8.479, "c": 8.413}, "sites": [["Ca", "1a", 0, 0, 0], ["Cu", "1b", 0, 0, 0.5], ["Mg", "1c", 0.5, 0.5, 0], ["Mg", "1d", 0.5, 0.5, 0.5], ["Mg", "2e", 0, 0.5, 0.5], ["Mg", "2f", 0, 0.5, 0], ["Mg", "4j", 0.253, 0.253, 0], ["Mg", "4k", 0.2497, 0.2497, 0.5], ["Mg", "8s", 0.2542, 0, 0.2543], ["Mg", "8t", 0.2504, 0.5, 0.2506], ["O", "2g", 0, 0, 0.2671], ["O", "2h", 0.5, 0.5, 0.2502], ["O", "4i", 0, 0.5, 0.251], ["O", "4l", 0.2617, 0, 0], ["O", "4m", 0.2586, 0, 0.5], ["O", "4n", 0.2521, 0.5, 0], ["O", "4o", 0.2512, 0.5, 0.5], ["O", "8r", 0.2495, 0.2495, 0.25]], "relaxed_in": "r²SCAN+U (U = 3 eV on Cu)", "starting_structure": "a calculated one from the Materials Project"}, "values": {"sites": {"Ca": {"Vzz_1e21_V_per_m2": 2.33, "asymmetry": 0.0, "isotope": "43Ca", "quadrupole_coupling_size_MHz": 2.3, "highest_NQR_line_MHz": 0.493}, "Cu": {"Vzz_1e21_V_per_m2": 22.2, "asymmetry": 0.0, "Vzz_axis": "along c (towards a neighbouring O)", "isotope": "63Cu", "quadrupole_coupling_size_MHz": 118, "highest_NQR_line_MHz": 59.1}, "Mg1": {"Vzz_1e21_V_per_m2": 0.053, "asymmetry": 0.0, "isotope": "25Mg", "quadrupole_coupling_size_MHz": 0.253, "highest_NQR_line_MHz": 0.076}, "Mg2": {"Vzz_1e21_V_per_m2": -0.053, "asymmetry": 0.0, "isotope": "25Mg", "quadrupole_coupling_size_MHz": 0.257, "highest_NQR_line_MHz": 0.077}, "Mg3": {"Vzz_1e21_V_per_m2": -0.76, "asymmetry": 0.8, "isotope": "25Mg", "quadrupole_coupling_size_MHz": 3.68, "highest_NQR_line_MHz": 1.01}, "Mg4": {"Vzz_1e21_V_per_m2": -1.54, "asymmetry": 0.3, "isotope": "25Mg", "quadrupole_coupling_size_MHz": 7.41, "highest_NQR_line_MHz": 2.18}, "Mg5": {"Vzz_1e21_V_per_m2": 0.26, "asymmetry": 0.46, "isotope": "25Mg", "quadrupole_coupling_size_MHz": 1.23, "highest_NQR_line_MHz": 0.355}, "Mg6": {"Vzz_1e21_V_per_m2": 0.195, "asymmetry": 0.67, "isotope": "25Mg", "quadrupole_coupling_size_MHz": 0.939, "highest_NQR_line_MHz": 0.262}, "Mg7": {"Vzz_1e21_V_per_m2": -0.27, "asymmetry": 0.86, "isotope": "25Mg", "quadrupole_coupling_size_MHz": 1.31, "highest_NQR_line_MHz": 0.355}, "Mg8": {"Vzz_1e21_V_per_m2": -0.26, "asymmetry": 0.48, "isotope": "25Mg", "quadrupole_coupling_size_MHz": 1.23, "highest_NQR_line_MHz": 0.355}, "O1": {"Vzz_1e21_V_per_m2": 2.7, "asymmetry": 0.0, "isotope": "17O", "quadrupole_coupling_size_MHz": 1.67, "highest_NQR_line_MHz": 0.501}, "O2": {"Vzz_1e21_V_per_m2": -0.29, "asymmetry": 0.0, "isotope": "17O", "quadrupole_coupling_size_MHz": 0.183, "highest_NQR_line_MHz": 0.055}, "O3": {"Vzz_1e21_V_per_m2": 0.57, "asymmetry": 0.36, "isotope": "17O", "quadrupole_coupling_size_MHz": 0.351, "highest_NQR_line_MHz": 0.103}, "O4": {"Vzz_1e21_V_per_m2": -2.5, "asymmetry": 0.04, "isotope": "17O", "quadrupole_coupling_size_MHz": 1.54, "highest_NQR_line_MHz": 0.463}, "O5": {"Vzz_1e21_V_per_m2": 1.28, "asymmetry": 0.53, "isotope": "17O", "quadrupole_coupling_size_MHz": 0.793, "highest_NQR_line_MHz": 0.227}, "O6": {"Vzz_1e21_V_per_m2": 0.28, "asymmetry": 0.47, "isotope": "17O", "quadrupole_coupling_size_MHz": 0.176, "highest_NQR_line_MHz": 0.051}, "O7": {"Vzz_1e21_V_per_m2": -0.173, "asymmetry": 0.16, "isotope": "17O", "quadrupole_coupling_size_MHz": 0.107, "highest_NQR_line_MHz": 0.032}, "O8": {"Vzz_1e21_V_per_m2": 0.164, "asymmetry": 0.83, "isotope": "17O", "quadrupole_coupling_size_MHz": 0.102, "highest_NQR_line_MHz": 0.028}}}, "ground_state": {"method": "r²SCAN+U", "program": "dft", "energy_above_hull_meV_per_atom": 20, "magnetic_order": "antiferromagnetic"}, "notes_on_the_results": {"notes": ["By Löwdin's projections, Cu's d orbitals hold 9.29 electrons, and dxy + dx²−y² − (dxz + dyz)/2 − dz² is +0.69, with z along the axis of Vzz. These counts move charge from anions to cations, so they compare only between sites with like neighbours, and to about 0.03 electron. A positive imbalance makes Vzz more positive, but uneven p orbitals, which aren't counted, often outweigh it.", "Where the asymmetry is near 1, Vzz's sign and axis say little.", "The remaining notes are on the crystal's structure and ground state.", "The spins lie 8.4 Å or more apart and hardly couple, so they would be paramagnetic at all but the lowest temperatures.", "The electrons with a U may settle in several states, and this is the lowest that a search found in this cell."]}, "run_times": {"this_property": ["r²SCAN+U single point with electric field gradients (128 atoms, 75 k-points, spin-polarised): 7.6 min on 16 vCPUs (Intel Xeon).", "r²SCAN+U single point (128 atoms, 75 k-points, spin-polarised): 5.1 min on 16 vCPUs (AMD EPYC).", "Together these used 3.4 vCPU-hours."]}}